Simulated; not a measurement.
{"formula": "CaCoO3", "space_group": "P-1", "property": "effective masses", "method": {"name": "r²SCAN+U without spin–orbit coupling or phonons, as the bare bands' conductivity masses, averaged over each edge's carriers at 300 K", "program": "The DFT code and BoltzTraP2 26.3.1"}, "notes": ["A carrier's mass is the harmonic mean over directions.", "The distance to the next band is the least at one k-point, among the states within 0.1 eV of the edge.", "The moments are held in their order, which a real crystal may have lost at 300 K. Another order, even of nearly the same energy, can halve or double a heavy mass.", "These masses can depend strongly on the U, and with the same U two codes differed by a quarter in one of our tests. Real carriers in such a crystal may hop as small polarons, which are left out.", "The remaining notes are on the crystal's structure and ground state.", "In our tests on oxides, the gap in r²SCAN with a U missed measured ones by 0.5 eV on average, and was about as often too wide as too narrow.", "r²SCAN+U can choose the wrong magnetic order, or give one to a crystal that really has none."], "caution": "Some of these results are doubtful; see the notes after them.", "values": {"electron_mass_mₑ": 22, "electron_masses_by_direction_mₑ": {"at 21° from [10−1]": 14, "at 12° from [1−11]": 25, "at 20° from the normal to the ac plane": 39}, "electron_density_of_states_mass_mₑ": 14, "effective_density_of_conduction_states_at_300_K_per_cm3": 1.3e+21, "distance_to_the_next_conduction_band_of_its_spin_eV": 0.0, "hole_mass_mₑ": 5.2, "hole_masses_by_direction_mₑ": {"at 18° from b": 2.9, "at 10° from the normal to the ab plane": 7.4, "at 15° from a": 9.7}, "hole_density_of_states_mass_mₑ": 7.2, "effective_density_of_valence_states_at_300_K_per_cm3": 4.8e+20, "distance_to_the_next_valence_band_of_its_spin_eV": 0.04}, "structure": {"cell": {"a": 4.842, "b": 5.177, "c": 5.26, "alpha": 117.68, "beta": 102.16, "gamma": 90.53}, "sites": [["Ca", "2i", 0.2172, 0.6735, 0.3493], ["Co", "1a", 0, 0, 0], ["Co", "1d", 0.5, 0, 0], ["O", "2i", 0.1986, 0.1097, 0.7969], ["O", "2i", 0.2073, 0.6861, 0.8866], ["O", "2i", 0.3354, 0.1903, 0.3112]], "relaxed_in": "r²SCAN+U (U = 2.3 eV on Co)", "starting_structure": "a calculated one from the Alexandria database"}, "ground_state": {"method": "r²SCAN+U", "program": "dft", "energy_above_hull_meV_per_atom": 100, "magnetic_order": "antiferromagnetic"}, "notes_on_the_results": {"notes": ["The magnetic cell is twice as large as the crystal's primitive cell. That folds the bands, so the next band can be the same one, brought from another wavevector."], "on_the_method": {"known_error": "We have no test on magnets or on bands as narrow as its electrons' and holes', whose masses depend strongly on the functional and the U, and whose real carriers often hop as small polarons."}}, "run_times": {"this_property": ["r²SCAN+U single point with band energies, 6 runs (20 atoms, 189 k-points, spin-polarised): from 24 s (bands at 1 k-point) to 69 s (bands at 320 k-points) on 16 vCPUs (AMD EPYC), summing to 4.6 min.", "BoltzTraP2, band interpolation and Boltzmann transport (20 atoms, 18 bands, 464 irreducible k-points): 14 s on 4 vCPUs (AMD EPYC).", "Together these used 74 vCPU-minutes."]}}